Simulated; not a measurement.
{"series": "Binding of F⁻, to give M(II) with 4 × fluoride, at a net charge of −2", "what_changes": "the element M", "about": "These values are gathered from the members' own records, and the series may have further members that aren't given here. A pair of members is compared in the methods that have both. The methods disagree on it if two put it in opposite orders, each by more than any stated margin, and it's otherwise too close to tell if one is within that margin. Signs are counted likewise. A percentage is null where the mean size is within the margin. Agreement between methods doesn't show that they're right.", "quantities": [{"quantity": "log₁₀ K of binding, with 12 outer waters", "methods_and_checks": ["Single points in def2-TZVPD and SMD water, with any CCSD(T) in a local approximation (DLPNO) and near its basis limit, on B3LYP-D4's structures and vibrations of the lowest forms that a learned potential proposed, at 25 °C. Any CCSD(T) has ωB97M-V's outer waters. All methods share their arrangements, which scatter by about 6 kJ/mol a solute, so small differences between members may be chance. Against 553 binding constants that were measured, or follow from measured constants, ωB97M-V's values with 12 outer waters were 2.5 powers of ten off on average (50% of their mean size), with a mean error of +1.8. The other methods' average misses were: PBE0-D3(BJ) 3.3, r²SCAN-D4 2.9, CCSD(T) 2.5 (on 131). Between like-charged cases that differ only in the ion or the ligand, the 2741 changes were off by 67% of their measured mean size, and 92% of the 1754 of a power of ten or more had the right sign. Within one oxidation state, the 2708 changes were off by 67% of their measured mean size, and 92% of the 1736 of a power of ten or more had the right sign. The check of ωB97M-V, whose marks were 2 powers of ten, 50% and 85%, was missed."], "members": [{"member": "Mn", "note": "[MnF₃(H₂O)₃]⁻ + F⁻ ⇌ [MnF₄(H₂O)₂]²⁻ + H₂O.", "ωB97M-V": -0.5, "PBE0-D3(BJ)": -1.9, "r²SCAN-D4": -1.8}, {"member": "Fe", "note": "[FeF₃(H₂O)₃]⁻ + F⁻ ⇌ [FeF₄(H₂O)₂]²⁻ + H₂O. Its record lists a doubt.", "ωB97M-V": -3.6, "PBE0-D3(BJ)": -4.0, "r²SCAN-D4": -3.7}, {"member": "Co", "note": "[CoF₃(H₂O)₃]⁻ + F⁻ ⇌ [CoF₄(H₂O)₂]²⁻ + H₂O.", "ωB97M-V": -6.7, "PBE0-D3(BJ)": -7.2, "r²SCAN-D4": -7.4}, {"member": "Ni", "note": "[NiF₃(H₂O)₃]⁻ + F⁻ ⇌ [NiF₄(H₂O)₂]²⁻ + H₂O. Its record lists a doubt.", "ωB97M-V": -2.7, "PBE0-D3(BJ)": -3.1, "r²SCAN-D4": -2.6}, {"member": "Cu", "note": "[CuF₃(H₂O)₃]⁻ + F⁻ ⇌ [CuF₄(H₂O)]²⁻ + 2 H₂O.", "ωB97M-V": -0.7, "PBE0-D3(BJ)": -1.0, "r²SCAN-D4": -1.1}, {"member": "Zn", "note": "[ZnF₃(H₂O)₂]⁻ + F⁻ ⇌ [ZnF₄]²⁻ + 2 H₂O.", "ωB97M-V": -3.7, "PBE0-D3(BJ)": -2.2, "r²SCAN-D4": -4.4, "CCSD(T)": -2.1}, {"member": "Ge", "note": "[GeF₃]⁻ + F⁻ ⇌ [GeF₄]²⁻.", "ωB97M-V": -5.0, "PBE0-D3(BJ)": -6.0, "r²SCAN-D4": -4.8, "CCSD(T)": -6.3}, {"member": "Cd", "note": "[CdF₃(H₂O)₃]⁻ + F⁻ ⇌ [CdF₄(H₂O)₂]²⁻ + H₂O.", "ωB97M-V": -3.2, "PBE0-D3(BJ)": -3.7, "r²SCAN-D4": -3.1}, {"member": "Sn", "note": "[SnF₃]⁻ + F⁻ ⇌ [SnF₄]²⁻.", "ωB97M-V": -1.0, "PBE0-D3(BJ)": -3.7, "r²SCAN-D4": -2.1, "CCSD(T)": -1.5}, {"member": "Pb", "note": "[PbF₃]⁻ + F⁻ + H₂O ⇌ [PbF₄(H₂O)]²⁻.", "ωB97M-V": -1.8, "PBE0-D3(BJ)": -3.1, "r²SCAN-D4": -1.2}], "agreement": {"margin": 0.5, "all methods": {"on_each_member's_sign": {"agree": 9, "disagree": 0, "too_close_to_tell": 1}, "on_each_pair's_order": {"agree": 26, "disagree": 8, "too_close_to_tell": 11}}, "PBE0-D3(BJ) against ωB97M-V": {"on_each_member's_sign": {"agree": 9, "disagree": 0, "too_close_to_tell": 1}, "on_each_pair's_order": {"agree": 29, "disagree": 5, "too_close_to_tell": 11}, "mean_difference": -0.7, "mean_absolute_difference_as_percent_of_the_mean_size": 34.6, "mean_absolute_difference_in_changes_between_members_as_percent_of_their_mean_size": 49.2}, "r²SCAN-D4 against ωB97M-V": {"on_each_member's_sign": {"agree": 9, "disagree": 0, "too_close_to_tell": 1}, "on_each_pair's_order": {"agree": 33, "disagree": 2, "too_close_to_tell": 10}, "mean_difference": -0.33, "mean_absolute_difference_as_percent_of_the_mean_size": 18.3, "mean_absolute_difference_in_changes_between_members_as_percent_of_their_mean_size": 31.2}, "CCSD(T) against ωB97M-V": {"on_each_member's_sign": {"agree": 3, "disagree": 0}, "on_each_pair's_order": {"agree": 3, "disagree": 0}, "mean_difference": -0.0667, "mean_absolute_difference_as_percent_of_the_mean_size": 35.1, "mean_absolute_difference_in_changes_between_members_as_percent_of_their_mean_size": 72.5}}}, {"quantity": "log₁₀ K of binding, with no outer waters", "methods_and_checks": ["Single points in def2-TZVPD and SMD water, with any CCSD(T) in a local approximation (DLPNO) and near its basis limit, on B3LYP-D4's structures and vibrations of the lowest forms that a learned potential proposed, at 25 °C. Each species' form was chosen by ωB97M-V, allowing for outer waters, and so needn't be its lowest without them, or in another method. Against 553 binding constants that were measured, or follow from measured constants, ωB97M-V's values with no outer waters were 9.3 powers of ten off on average (185% of their mean size), with a mean error of +9.3. The other methods' average misses were: PBE0-D3(BJ) 10.0, r²SCAN-D4 10.1, LC-ωPBE-D3(BJ) 10.4, CCSD(T) 9.1 (on 188). Between like-charged cases that differ only in the ion or the ligand, the 2741 changes were off by 121% of their measured mean size, and 93% of the 1754 of a power of ten or more had the right sign. Within one oxidation state, the 2708 changes were off by 120% of their measured mean size, and 93% of the 1736 of a power of ten or more had the right sign. The check of ωB97M-V, whose marks were 2 powers of ten, 50% and 85%, was missed."], "members": [{"member": "Mn", "note": "[MnF₃(H₂O)₃]⁻ + F⁻ ⇌ [MnF₄]²⁻ + 3 H₂O.", "ωB97M-V": 12.0, "PBE0-D3(BJ)": 12.9, "r²SCAN-D4": 11.7, "LC-ωPBE-D3(BJ)": 13.5}, {"member": "Fe", "note": "[FeF₃(H₂O)₂]⁻ + F⁻ ⇌ [FeF₄]²⁻ + 2 H₂O. Its record lists a doubt.", "ωB97M-V": 8.9, "PBE0-D3(BJ)": 9.7, "r²SCAN-D4": 10.7, "LC-ωPBE-D3(BJ)": 9.3}, {"member": "Co", "note": "[CoF₃(H₂O)₂]⁻ + F⁻ ⇌ [CoF₄]²⁻ + 2 H₂O.", "ωB97M-V": 10.6, "PBE0-D3(BJ)": 11.3, "r²SCAN-D4": 10.5, "LC-ωPBE-D3(BJ)": 11.0}, {"member": "Ni", "note": "[NiF₃(H₂O)₃]⁻ + F⁻ ⇌ [NiF₄(H₂O)₂]²⁻ + H₂O. Its record lists a doubt.", "ωB97M-V": 6.0, "PBE0-D3(BJ)": 6.2, "r²SCAN-D4": 6.9, "LC-ωPBE-D3(BJ)": 5.5}, {"member": "Cu", "note": "[CuF₃(H₂O)]⁻ + F⁻ ⇌ [CuF₄]²⁻ + H₂O.", "ωB97M-V": 6.9, "PBE0-D3(BJ)": 6.8, "r²SCAN-D4": 7.7, "LC-ωPBE-D3(BJ)": 6.4}, {"member": "Zn", "note": "[ZnF₃(H₂O)₂]⁻ + F⁻ ⇌ [ZnF₄]²⁻ + 2 H₂O.", "ωB97M-V": 11.3, "PBE0-D3(BJ)": 11.9, "r²SCAN-D4": 11.6, "LC-ωPBE-D3(BJ)": 12.0, "CCSD(T)": 13.0}, {"member": "Ge", "note": "[GeF₃]⁻ + F⁻ ⇌ [GeF₄]²⁻.", "ωB97M-V": -2.7, "PBE0-D3(BJ)": -3.1, "r²SCAN-D4": -1.8, "LC-ωPBE-D3(BJ)": -4.2, "CCSD(T)": -4.1}, {"member": "Cd", "note": "[CdF₃(H₂O)₂]⁻ + F⁻ ⇌ [CdF₄]²⁻ + 2 H₂O.", "ωB97M-V": 8.2, "PBE0-D3(BJ)": 8.4, "r²SCAN-D4": 8.0, "LC-ωPBE-D3(BJ)": 8.7, "CCSD(T)": 9.5}, {"member": "Sn", "note": "[SnF₃]⁻ + F⁻ ⇌ [SnF₄]²⁻.", "ωB97M-V": 1.6, "PBE0-D3(BJ)": 1.1, "r²SCAN-D4": 2.6, "LC-ωPBE-D3(BJ)": 0.4, "CCSD(T)": 1.1}, {"member": "Pb", "note": "[PbF₃]⁻ + F⁻ ⇌ [PbF₄]²⁻.", "ωB97M-V": 1.0, "PBE0-D3(BJ)": 0.5, "r²SCAN-D4": 1.9, "LC-ωPBE-D3(BJ)": -0.1, "CCSD(T)": 0.8}], "agreement": {"margin": 0.5, "all methods": {"on_each_member's_sign": {"agree": 8, "disagree": 0, "too_close_to_tell": 2}, "on_each_pair's_order": {"agree": 41, "disagree": 0, "too_close_to_tell": 4}}, "PBE0-D3(BJ) against ωB97M-V": {"on_each_member's_sign": {"agree": 9, "disagree": 0, "too_close_to_tell": 1}, "on_each_pair's_order": {"agree": 45, "disagree": 0}, "mean_difference": 0.19, "mean_absolute_difference_as_percent_of_the_mean_size": 7.1, "mean_absolute_difference_in_changes_between_members_as_percent_of_their_mean_size": 11.3}, "r²SCAN-D4 against ωB97M-V": {"on_each_member's_sign": {"agree": 10, "disagree": 0}, "on_each_pair's_order": {"agree": 42, "disagree": 0, "too_close_to_tell": 3}, "mean_difference": 0.6, "mean_absolute_difference_as_percent_of_the_mean_size": 10.4, "mean_absolute_difference_in_changes_between_members_as_percent_of_their_mean_size": 13.2}, "LC-ωPBE-D3(BJ) against ωB97M-V": {"on_each_member's_sign": {"agree": 8, "disagree": 0, "too_close_to_tell": 2}, "on_each_pair's_order": {"agree": 44, "disagree": 0, "too_close_to_tell": 1}, "mean_difference": -0.13, "mean_absolute_difference_as_percent_of_the_mean_size": 12.0, "mean_absolute_difference_in_changes_between_members_as_percent_of_their_mean_size": 20.0}, "CCSD(T) against ωB97M-V": {"on_each_member's_sign": {"agree": 5, "disagree": 0}, "on_each_pair's_order": {"agree": 9, "disagree": 0, "too_close_to_tell": 1}, "mean_difference": 0.18, "mean_absolute_difference_as_percent_of_the_mean_size": 20.6, "mean_absolute_difference_in_changes_between_members_as_percent_of_their_mean_size": 22.7}}}, {"quantity": "the product's shortest bond from the centre to that ligand, in Å", "methods_and_checks": ["B3LYP-D4 in C-PCM water, with no outer waters. Each species' form was chosen by ωB97M-V, allowing for outer waters, and so needn't be its lowest without them, or in another method."], "members": [{"member": "Mn", "note": "In [MnF₄]²⁻.", "B3LYP-D4": 2.011}, {"member": "Fe", "note": "In [FeF₄]²⁻.", "B3LYP-D4": 1.967}, {"member": "Co", "note": "In [CoF₄]²⁻.", "B3LYP-D4": 1.947}, {"member": "Ni", "note": "In [NiF₄(H₂O)₂]²⁻.", "B3LYP-D4": 1.974}, {"member": "Cu", "note": "In [CuF₄]²⁻.", "B3LYP-D4": 1.918}, {"member": "Zn", "note": "In [ZnF₄]²⁻.", "B3LYP-D4": 1.938}, {"member": "Ge", "note": "In [GeF₄]²⁻.", "B3LYP-D4": 1.898}, {"member": "Cd", "note": "In [CdF₄]²⁻.", "B3LYP-D4": 2.152}, {"member": "Sn", "note": "In [SnF₄]²⁻.", "B3LYP-D4": 2.103}, {"member": "Pb", "note": "In [PbF₄]²⁻.", "B3LYP-D4": 2.257}]}]}